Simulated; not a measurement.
{"material": "amorphous SiO₂/largely crystalline HfO₂ with an oxide layer of 75% Sn and 25% Y", "family": "dipole layers between amorphous silica and largely crystalline hafnia", "design": {"dopant": "Sn", "codopant": "Y", "share": 25}, "added_cations_1e14_per_cm2": {"Sn": 5.44, "Y": 1.81}, "method": "Learned potentials made this structure. NEP89 quenched the two films, and PET-MAD relaxed them, and then, with every mass set to 25 u, melted the middle of the stack at 5000 K, held it at 3200 K for 4.5 ps, cooled it to 1400 K in 9 ps and then to 100 K, and relaxed it. r²SCAN at 500 eV (PAW, Γ point, dipole correction) then relaxed it for up to 12 steps, towards 0.12 eV/Å. Atoms tagged 0 stayed where the potentials put them, and those tagged 2 moved as one body. The undoped stacks' and crystalline oxides' values were calculated beforehand in the DFT code, with the same PAW files. A threshold shift is the vacuum step of a blank, which is the same stack with a layer of HfO₂, less this stack's.", "check_against_measurements": "This method missed its check: for six elements, differences between mean shifts were 0.32 V off, where 0.25 was allowed and predicting no change gives 0.44. That supports a large change's direction, and not its size. The other quantities are unchecked. No measured shift was compared for Sn. Measured with Y alone, in other stacks: −0.14 V for 0.1 nm of its oxide, and −0.22 V for 0.7 nm (Zheng et al., IEEE Transactions on Electron Devices, 2022).", "limits": "There is no silicon channel, gate metal or fixed charge, and the layer was put at the interface by hand. The potentials have no explicit long-range electrostatics. PET-MAD's energies favour large dipoles more than r²SCAN's do, so it probably exaggerates differences between layers. The slab's free faces can set its gap. The melt's height is fixed by an assumed volume for each oxide, which the added thickness mostly repeats.", "note": "This is one small glass. Its step scatters from glass to glass by 0.6 to 1.2 V, depending on the layer, so only the mean of many is a prediction. A state's shares are as the DFT code divides it among the atoms, and another division would give other shares.", "zero_of_the_shifts": "The blank only adds HfO₂ to HfO₂, which should shift nothing, yet its vacuum step lies 0.26 ± 0.05 V from that of the stack with no layer, for an unknown cause. So the zero of these shifts is unsure by about that much, and those from the blank were mostly more negative than the measured ones. This layer's mean shift is negative from the blank and positive from the stack with no layer, so the calculation doesn't show which way it moves a threshold.", "threshold_shift_of_all_cells_V": {"mean": -0.056, "standard_error": 0.067, "cells": 123, "mean_from_the_stack_with_no_layer": 0.187}, "r2SCAN": {"vacuum_step_hafnia_less_silica_eV": -1.355, "slab_gap_eV": 2.572, "highest_filled_state_shares": {"O": 0.96, "Si": 0.0, "Hf": 0.03, "Sn": 0.01, "Y": 0.0}, "lowest_empty_state_shares": {"O": 0.55, "Si": 0.04, "Hf": 0.02, "Sn": 0.36, "Y": 0.02}, "threshold_shift_V": -0.073, "largest_force_left_eV_per_angstrom": 0.085, "dopants": {"Sn": {"effective_coordination_number": 4.52, "oxygen_bond_angstrom": 1.995, "share_of_its_oxygens_on_Si": 0.44, "share_of_its_oxygens_on_Hf": 0.44}, "Y": {"effective_coordination_number": 4.59, "oxygen_bond_angstrom": 2.237, "share_of_its_oxygens_on_Si": 0.27, "share_of_its_oxygens_on_Hf": 0.45}}, "Si_O_Si_bridges": 42, "oxygens_on_one_Si": 12, "O_O_bonds": 0}, "structure_from_the_learned_potentials": {"cell_angstrom": [10.5, 10.5, 29.0], "elements": "O Si Si Si O O O Si O O O Si Si O Si O Si Si Si O Si O O Si O O O Si Si O O O O O Si O O Si O O Si O O O O Si O O Si O O O O Si O Si O O O Si Si O O Si O O O O O O O O O O O O O O O Hf O O O Hf O O O Hf O O Hf O Hf O O O O Hf O O O Hf O O Hf O O Hf Hf Hf O O O Hf O Hf O O O O O Hf Hf Hf Hf O O O Hf Hf O O Hf O O O Hf Hf Hf O Hf O O O O O O Sn O O O Sn O Sn Sn Y O O O O O O O O Y Sn Sn", "tags": "00111100000110111001000110100110001110100111110011010100111110001101111012212111111212121221211121122221122121122121221212122111122212221121222111111111111111111111111", "positions_angstrom": [[3.377, 3.662, 5.727], [4.443, 4.417, 6.71], [7.285, 6.696, 8.868], [3.401, 0.68, 12.181], [7.614, 3.905, 11.902], [0.52, 6.131, 11.674], [4.053, 10.207, 8.175], [3.452, 9.07, 7.172], [10.32, 10.194, 5.54], [0.429, 7.787, 6.823], [9.6, 4.135, 7.038], [3.702, 7.436, 11.032], [4.453, 10.039, 9.72], [0.727, 4.237, 5.083], [5.182, 5.134, 13.986], [3.268, 0.168, 10.679], [0.714, 7.602, 11.049], [1.226, 7.245, 8.172], [0.24, 4.218, 8.157], [3.794, 5.753, 14.463], [5.361, 7.169, 6.655], [0.87, 9.965, 7.995], [9.397, 2.346, 5.049], [8.855, 8.941, 10.301], [0.757, 1.424, 9.766], [4.699, 8.564, 6.268], [4.981, 1.376, 12.298], [9.644, 3.925, 5.451], [10.428, 0.563, 8.67], [2.228, 8.04, 11.311], [9.223, 10.303, 9.467], [4.219, 6.012, 6.588], [7.773, 5.666, 7.682], [6.551, 6.678, 5.663], [0.661, 2.882, 10.496], [4.554, 3.628, 10.883], [10.139, 3.753, 9.56], [0.819, 9.331, 6.495], [5.83, 9.739, 13.412], [2.749, 7.837, 8.01], [1.814, 3.294, 5.929], [8.41, 7.821, 9.189], [3.262, 10.062, 13.321], [8.433, 6.278, 12.749], [5.874, 5.728, 12.648], [4.442, 8.904, 13.603], [6.019, 4.172, 6.318], [0.948, 5.666, 8.268], [4.301, 2.901, 12.285], [5.829, 0.317, 10.015], [9.992, 1.498, 7.417], [10.015, 8.612, 11.452], [1.41, 1.772, 5.519], [3.55, 4.353, 9.796], [2.364, 9.515, 6.044], [7.235, 5.285, 6.173], [4.338, 7.712, 12.516], [2.102, 3.695, 10.217], [0.526, 7.779, 9.472], [7.268, 4.134, 16.02], [7.294, 5.507, 11.875], [4.112, 3.984, 8.235], [5.928, 7.349, 8.183], [10.37, 1.303, 5.835], [7.046, 5.959, 10.315], [10.468, 2.709, 11.937], [1.483, 3.366, 7.527], [7.593, 9.102, 11.266], [4.53, 8.47, 10.109], [8.643, 4.845, 16.529], [3.622, 5.954, 10.294], [8.346, 4.826, 5.056], [6.165, 9.031, 17.966], [3.348, 5.341, 22.133], [10.347, 0.09, 22.13], [6.898, 1.182, 18.478], [6.847, 7.868, 21.943], [10.496, 1.685, 18.201], [5.045, 1.485, 20.286], [1.6, 5.529, 18.632], [4.977, 6.703, 20.017], [3.376, 9.631, 18.414], [10.474, 4.251, 18.297], [10.348, 3.867, 23.519], [1.557, 9.234, 20.119], [8.596, 2.573, 23.89], [3.406, 4.521, 18.452], [1.597, 1.204, 22.413], [2.187, 2.776, 15.486], [5.097, 7.826, 23.898], [3.348, 3.866, 23.516], [6.976, 6.56, 18.194], [5.099, 1.203, 22.413], [10.312, 6.788, 18.382], [1.634, 6.723, 20.322], [8.455, 3.975, 19.738], [3.346, 2.615, 21.929], [5.075, 0.172, 18.647], [5.082, 0.673, 16.338], [1.601, 5.014, 23.95], [3.347, 0.088, 22.127], [8.598, 6.459, 22.43], [1.597, 2.573, 23.883], [8.744, 1.49, 20.258], [3.393, 2.967, 19.841], [8.598, 10.27, 23.947], [10.348, 5.343, 22.137], [6.755, 8.061, 19.775], [10.347, 9.123, 23.525], [8.85, 0.361, 18.328], [3.394, 1.688, 18.244], [5.098, 2.572, 23.885], [10.34, 2.618, 21.932], [8.771, 5.538, 18.501], [5.098, 5.012, 23.948], [10.267, 8.191, 19.822], [10.339, 7.87, 21.944], [8.595, 7.827, 23.905], [1.614, 1.489, 20.245], [6.846, 2.616, 21.93], [10.415, 9.556, 18.291], [8.597, 1.206, 22.415], [6.91, 2.653, 19.832], [5.1, 6.455, 22.426], [6.849, 3.865, 23.518], [8.396, 9.236, 19.672], [5.134, 9.272, 20.203], [5.347, 3.947, 19.92], [2.668, 6.706, 15.816], [3.348, 9.122, 23.522], [6.85, 5.342, 22.135], [1.599, 10.268, 23.944], [10.428, 2.868, 19.85], [5.096, 10.268, 23.944], [1.595, 7.827, 23.897], [8.599, 5.014, 23.951], [3.26, 8.133, 19.77], [1.593, 0.153, 18.553], [6.848, 9.121, 23.524], [7.917, 1.128, 13.024], [1.598, 6.456, 22.427], [6.848, 0.088, 22.13], [3.345, 7.866, 21.941], [8.552, 6.734, 20.291], [4.842, 3.574, 13.614], [2.806, 2.175, 12.438], [1.578, 5.235, 16.528], [5.991, 7.831, 16.36], [4.697, 6.453, 16.856], [1.809, 0.105, 16.545], [6.352, 5.176, 15.135], [8.812, 2.94, 13.096], [8.683, 0.614, 16.446], [10.258, 6.048, 13.483], [5.246, 5.325, 18.435], [7.055, 0.424, 15.194], [10.03, 4.174, 14.176], [6.437, 3.867, 17.438], [7.658, 2.885, 15.017], [1.636, 4.007, 20.132], [4.269, 8.361, 15.123], [7.354, 8.729, 15.421], [2.595, 7.204, 17.96], [1.068, 7.01, 14.561], [0.312, 3.465, 16.219], [3.24, 1.343, 16.165], [6.655, 0.177, 11.81]]}, "structure_after_r2SCAN": {"cell_angstrom": [10.5, 10.5, 29.0], "elements": "O Si Si Si O O O Si O O O Si Si O Si O Si Si Si O Si O O Si O O O Si Si O O O O O Si O O Si O O Si O O O O Si O O Si O O O O Si O Si O O O Si Si O O Si O O O O O O O O O O O O O O O Hf O O O Hf O O O Hf O O Hf O Hf O O O O Hf O O O Hf O O Hf O O Hf Hf Hf O O O Hf O Hf O O O O O Hf Hf Hf Hf O O O Hf Hf O O Hf O O O Hf Hf Hf O Hf O O O O O O Sn O O O Sn O Sn Sn Y O O O O O O O O Y Sn Sn", "tags": "00111100000110111001000110100110001110100111110011010100111110001101111012212111111212121221211121122221122121122121221212122111122212221121222111111111111111111111111", "positions_angstrom": [[3.377, 3.662, 5.727], [4.443, 4.417, 6.71], [7.311, 6.724, 8.84], [3.483, 0.673, 12.175], [7.719, 3.925, 11.821], [0.593, 6.15, 11.673], [4.053, 10.207, 8.175], [3.452, 9.07, 7.172], [10.32, 10.194, 5.54], [0.429, 7.787, 6.823], [9.6, 4.135, 7.038], [3.716, 7.438, 11.001], [4.493, 10.026, 9.702], [0.727, 4.237, 5.083], [5.295, 5.098, 13.901], [3.323, 0.14, 10.687], [0.74, 7.62, 11.038], [1.226, 7.245, 8.172], [0.24, 4.218, 8.157], [3.901, 5.7, 14.36], [5.361, 7.169, 6.655], [0.87, 9.965, 7.995], [9.397, 2.346, 5.049], [8.887, 8.921, 10.255], [0.816, 1.412, 9.725], [4.699, 8.564, 6.268], [5.068, 1.358, 12.237], [9.644, 3.925, 5.451], [10.428, 0.563, 8.67], [2.254, 8.087, 11.244], [9.228, 10.329, 9.487], [4.219, 6.012, 6.588], [7.773, 5.666, 7.682], [6.551, 6.678, 5.663], [0.715, 2.856, 10.468], [4.607, 3.636, 10.849], [10.169, 3.734, 9.565], [0.819, 9.331, 6.495], [5.894, 9.682, 13.284], [2.749, 7.837, 8.01], [1.814, 3.294, 5.929], [8.453, 7.848, 9.094], [3.355, 10.081, 13.349], [8.499, 6.291, 12.737], [5.949, 5.73, 12.568], [4.514, 8.871, 13.558], [6.019, 4.172, 6.318], [0.948, 5.666, 8.268], [4.39, 2.884, 12.24], [5.869, 0.319, 9.942], [9.992, 1.498, 7.417], [10.027, 8.617, 11.435], [1.41, 1.772, 5.519], [3.574, 4.354, 9.789], [2.364, 9.515, 6.044], [7.235, 5.285, 6.173], [4.314, 7.676, 12.498], [2.14, 3.684, 10.218], [0.515, 7.779, 9.463], [7.425, 4.058, 15.858], [7.384, 5.524, 11.829], [4.112, 3.984, 8.235], [5.928, 7.349, 8.183], [10.37, 1.303, 5.835], [7.13, 6.0, 10.288], [10.537, 2.621, 11.904], [1.483, 3.366, 7.527], [7.589, 9.026, 11.18], [4.588, 8.463, 10.107], [8.804, 4.76, 16.346], [3.625, 5.954, 10.274], [8.346, 4.826, 5.056], [6.415, 8.921, 17.747], [3.541, 5.17, 21.924], [10.539, -0.081, 21.921], [7.086, 1.053, 18.248], [7.039, 7.697, 21.734], [10.682, 1.531, 17.988], [5.23, 1.323, 20.067], [1.771, 5.37, 18.454], [5.173, 6.547, 19.834], [3.576, 9.486, 18.228], [10.646, 4.106, 18.104], [10.54, 3.696, 23.31], [1.743, 9.081, 19.917], [8.788, 2.402, 23.681], [3.582, 4.38, 18.279], [1.79, 1.032, 22.204], [2.354, 2.598, 15.291], [5.289, 7.654, 23.689], [3.541, 3.694, 23.306], [7.154, 6.428, 17.994], [5.292, 1.032, 22.204], [10.492, 6.64, 18.186], [1.822, 6.568, 20.127], [8.632, 3.815, 19.534], [3.538, 2.443, 21.72], [5.268, 0.032, 18.423], [5.257, 0.534, 16.134], [1.794, 4.842, 23.74], [3.54, -0.084, 21.918], [8.79, 6.288, 22.221], [1.789, 2.402, 23.674], [8.929, 1.33, 20.04], [3.567, 2.8, 19.639], [8.79, 10.099, 23.738], [10.541, 5.172, 21.928], [6.951, 7.92, 19.583], [10.539, 8.952, 23.316], [9.041, 0.207, 18.124], [3.572, 1.543, 18.017], [5.29, 2.401, 23.676], [10.532, 2.447, 21.722], [8.954, 5.392, 18.32], [5.29, 4.841, 23.739], [10.454, 8.036, 19.625], [10.531, 7.699, 21.735], [8.787, 7.656, 23.696], [1.809, 1.331, 20.03], [7.039, 2.445, 21.721], [10.593, 9.401, 18.096], [8.789, 1.035, 22.206], [7.086, 2.498, 19.631], [5.292, 6.284, 22.217], [7.041, 3.694, 23.309], [8.591, 9.089, 19.493], [5.341, 9.119, 19.984], [5.526, 3.789, 19.725], [2.783, 6.667, 15.713], [3.54, 8.95, 23.313], [7.042, 5.17, 21.926], [1.791, 10.097, 23.734], [10.604, 2.706, 19.645], [5.289, 10.097, 23.735], [1.787, 7.656, 23.688], [8.792, 4.843, 23.742], [3.451, 7.992, 19.59], [1.777, -0.01, 18.35], [7.04, 8.95, 23.315], [8.008, 1.085, 12.877], [1.79, 6.285, 22.218], [7.041, -0.083, 21.921], [3.538, 7.695, 21.732], [8.742, 6.58, 20.086], [4.993, 3.529, 13.554], [2.895, 2.169, 12.413], [1.762, 5.111, 16.348], [6.179, 7.664, 16.196], [4.84, 6.353, 16.735], [1.986, -0.094, 16.343], [6.504, 5.134, 15.013], [8.884, 2.914, 13.002], [8.882, 0.459, 16.234], [10.314, 6.055, 13.474], [5.418, 5.184, 18.26], [7.231, 0.246, 15.038], [10.157, 4.144, 14.049], [6.6, 3.745, 17.255], [7.802, 2.81, 14.858], [1.808, 3.842, 19.934], [4.397, 8.308, 15.068], [7.492, 8.532, 15.165], [2.731, 7.092, 17.792], [1.132, 7.019, 14.519], [0.514, 3.349, 16.017], [3.4, 1.152, 15.945], [6.722, 0.143, 11.707]]}, "run_times": ["melt and quench of 2 cells with the learned potential PET-MAD, 64 runs (167 atoms): 2,192 to 5,399 s each on 4 vCPUs (AMD EPYC, Intel Xeon).", "r²SCAN relaxation, 127 runs (167 atoms): 117 to 1,279 s each on 16 vCPUs (AMD EPYC, Intel Xeon).", "HSE06 single point, 4 runs (167 atoms): 496 to 995 s each on 16 vCPUs (AMD EPYC, Intel Xeon)."]}